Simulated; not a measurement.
{"formula": "BaSrNi2As4", "space_group": "Amm2", "property": "Bader charges", "method": {"name": "r²SCAN, with Bader's analysis of the density", "program": "our DFT code", "known_error": "In our tests on over 100 crystals, our DFT code's and VASP's mean charges of an element differed by 0.01 e in the median, and by about 0.3 e at most, in perchlorates, where our DFT code's match a calculation with all the electrons."}, "notes": ["Sites are numbered by element in the order of the structure's list, and are given only where an element's atoms differ by 0.05 e or more.", "A Bader charge is not an oxidation state: in a salt it's usually smaller, and in an alloy it also counts how the atoms share the space.", "Our own script averages the atoms' charges, and gives any maximum of the density on a bond between two like atoms of a non-metal or metalloid to those atoms.", "Electrons between the atoms, as in an electride, count as an atom's unless the density has a maximum there."], "structure": {"cell": {"a": 4.437, "b": 4.532, "c": 16.574}, "sites": [["Ba", "2a", 0, 0, 0], ["Sr", "2b", 0.5, 0, 0.2107], ["Ni", "2a", 0, 0, 0.7927], ["Ni", "2b", 0.5, 0, 0.4129], ["As", "2a", 0, 0, 0.3527], ["As", "2a", 0, 0, 0.6509], ["As", "2b", 0.5, 0, 0.5625], ["As", "2b", 0.5, 0, 0.8517]], "relaxed_in": "r²SCAN", "starting_structure": "a calculated one from the Open Quantum Materials Database"}, "values": {"mean_charges_e": {"Ba": 1.26, "Sr": 1.42, "Ni": -0.03, "As": -0.66}, "charges_of_unlike_sites_e": {"As1": -0.54, "As2": -0.76, "As3": -0.78, "As4": -0.54}, "mean_basin_volumes_Å3": {"Ba": 24.2, "Sr": 18.4, "Ni": 13.9, "As": 24.1}}, "ground_state": {"method": "r²SCAN", "program": "our DFT code", "energy_above_hull_meV_per_atom": 21, "magnetic_order": "none"}, "run_times": {"this_property": ["Our DFT code, r²SCAN single point with Bader charges (8 atoms, 512 k-points): 53 s on 4 vCPUs (AMD EPYC)."]}}